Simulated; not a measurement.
{"material": "Ho on GaSb(001)", "family": "semiconductors under one contact", "design": {"semiconductor": "GaSb", "face": "(001)", "contact": "Ho"}, "name": "Ho on GaSb(001)", "semiconductor": "GaSb", "semiconductor_face": "(001)", "contact": "Ho", "contact_structure": "hcp", "contact_space_group": "P6_3/mmc", "spin": "none, so any magnetic order is left out", "terminating_element": null, "segregated_element": null, "method": "Periodic cells of alternating semiconductor and contact, each with two interfaces and its own orientation of the contact, which takes the strain. The learned potential PET-MAD chose each cell's endings and arrangement. Our DFT code then relaxed all but the semiconductor's middle in r²SCAN (PAW, 480 eV). A barrier joins r²SCAN's Fermi level to the bulk's HSE06 band edges through the electrostatic potential in that middle, with spin–orbit coupling in the valence edge. It and the interface energy are means of the cell's two interfaces. The interface energy is against the bulk semiconductor and the strained contact, whose strain energy is the learned potential's, at the chemical potentials given, which are in the middle of any range that is left free, and against the pure element for any added atoms. That with no reservoir has each cell at the potentials that favour it least, of those that the two crystals allow. A relaxation has settled once its forces are under 0.12 eV/Å and the next step promises under 0.03 eV, or once they are under 0.35 eV/Å and two steps have gained under 0.03 eV.", "check_against_measurements": {"summary": "The calculated electron barriers were compared with 84 published values, for cleanly laid metals and a few silicides on 16 semiconductors, and their difference between two semiconductors under one contact was 0.42 eV off (root mean square), or 0.38 eV without two partly finished cases. Diamond, SiC, GaN and ZnO were then set aside, as their barriers had been 0.6 to 1.2 eV off in separate checks of changing the contact, and on the other eleven it was 0.30 eV off, against 0.58 eV for predicting none, with barriers that were 0.16 eV too low on average, and nearly 0.4 eV on ZnS, ZnTe and CdTe. The difference between two contacts on one III–V crystal was worse than predicting none, and so was that between two nitrides or other such compounds on Si or Ge. On Ge, counting a later comparison, six of the seven contacts that were calculated under 0.35 eV measure 0.49 to 0.60. The ordered alloys, InAs, GaSb, AlSb, AlP, BP, BAs, BeTe, CdSe, the polar faces of CdS, compound contacts on any of these but Si and Ge, hole barriers, interface energies and the effect of changing the face are unchecked.", "properties": {"electron barrier": {"bar": "missed, with an error in a change of 0.42 eV, against a bar of 0.40 and 1.50 for predicting no change, once two partly finished cases are counted", "least_change_taken_as_resolved": "0.45 eV"}}, "failed": {"a barrier's change between two contacts on one III–V crystal": "an error in a change of 0.22 eV, against a bar of 0.40 and 0.17 for predicting no change", "a barrier's change between two nitrides or other such compounds on Si or Ge": "an error in a change of 0.36 eV, against a bar of 0.40 and 0.26 for predicting no change"}}, "known_limit": "Where our DFT code holds a lanthanide's 4f shell in the core, it uses pslibrary's PAW files with an added f projector. That projector was set by agreement with VASP, so a repeat in VASP isn't wholly independent.", "notes": ["the 4f electrons of Ho are held in the core, as for a trivalent atom", "every interface is clean and at 0 K; the search lets the outer 3 to 4 Å of each crystal mix, which for a reactive metal can take up most or all of the contact, as that may be only 11 Å thick", "the search is short and can miss the lowest arrangement, and the barriers have no image lowering or band bending", "the k-mesh is shifted to leave out the zone's centre, so states at a band's very edge aren't sampled; a negative barrier means that the Fermi level lies in the band, and its size is rough", "VASP supplied the band edges' small steps from the k-mesh to the true extrema, and the spin–orbit shift", "the learned potential was given Y in place of Ho"], "caution": "Some of these results are doubtful; see the notes after them.", "electron_barrier_eV": 0.15, "hole_barrier_eV": 0.39, "hse06_band_gap_eV": 0.54, "interface_energy_J_per_m2": -2.39, "interface_energy_with_no_reservoir_J_per_m2": -2.22, "values_are": "means over the cells", "cells_without_a_result": 0, "barrier_standard_error_eV": 0.14, "barrier_standard_error_is": "from the 0.14 eV by which such a contact's cells usually scatter", "chemical_potentials_against_the_elements_eV": {"Ga": -0.23, "Sb": -0.23, "Ho": 0.0}, "cells": [{"contact_face": "(0001)", "contact_strains_percent": [2.0, -1.9], "area_angstrom2": 56.4, "formula": "Ga24Ho28Sb29", "electron_barrier_eV": 0.15, "hole_barrier_eV": 0.39, "interface_energy_J_per_m2": -2.39, "depth_of_the_deepest_atom_whose_bonding_differs_from_the_bulks_angstrom": 4.6, "k_mesh": [6, 4, 1], "largest_force_eV_per_angstrom": 0.106, "relaxation_settled": true, "thickest_mixed_layer_angstrom": 7.3, "contact_atoms": 28, "contact_atoms_over_3.6_angstrom_from_the_semiconductors": 7, "structure_from_the_learned_potential": {"lattice_angstrom": [[4.336, 4.336, 0.0], [-8.672, 4.336, 0.0], [2.242, -4.789, 41.564]], "species": ["Ho", "Ho", "Ho", "Ho", "Ho", "Sb", "Sb", "Sb", "Ho", "Ho", "Ho", "Ga", "Ga", "Ga", "Ho", "Sb", "Sb", "Sb", "Ga", "Ga", "Ga", "Sb", "Sb", "Sb", "Ga", "Ga", "Ga", "Sb", "Sb", "Sb", "Ga", "Ga", "Ga", "Sb", "Sb", "Sb", "Ga", "Ga", "Ga", "Sb", "Sb", "Sb", "Ga", "Ga", "Ga", "Sb", "Sb", "Sb", "Ga", "Ga", "Ga", "Sb", "Sb", "Sb", "Ho", "Ga", "Ho", "Ho", "Ho", "Ga", "Sb", "Sb", "Sb", "Ga", "Ho", "Sb", "Ho", "Ho", "Ho", "Ho", "Sb", "Ho", "Ho", "Ho", "Ho", "Ho", "Ho", "Ho", "Ho", "Ho", "Ho"], "cartesian_positions_angstrom": [[1.146, 3.357, -16.995], [-4.975, 4.904, -16.902], [-4.115, 8.539, -16.801], [-1.623, 5.914, -16.673], [-2.335, 2.365, -16.67], [0.01, 2.075, -14.53], [-4.138, 6.488, -14.461], [-4.265, 2.147, -14.018], [-2.07, 4.257, -13.289], [2.32, 4.274, -13.304], [-6.488, 4.384, -13.29], [-0.166, 2.272, -11.795], [-3.758, 6.419, -11.664], [-6.284, 6.504, -11.194], [-0.059, 6.425, -10.913], [-2.222, 4.264, -10.161], [2.251, 4.532, -10.04], [-6.524, 4.181, -9.987], [0.004, 4.262, -8.512], [-4.324, 4.372, -8.438], [0.003, 0.014, -8.407], [-4.347, 6.509, -6.899], [0.012, 2.18, -6.899], [-0.001, 6.477, -6.935], [-2.168, 2.168, -5.366], [-2.168, 6.504, -5.366], [2.168, 2.168, -5.366], [-2.168, 4.336, -3.833], [-6.504, 4.336, -3.833], [2.168, 4.336, -3.833], [4.336, 4.336, -2.3], [0.0, 4.336, -2.3], [-4.336, 4.336, -2.3], [0.0, 2.168, -0.766], [0.0, 6.504, -0.766], [-4.336, 6.504, -0.766], [-2.168, 6.504, 0.766], [2.168, 2.168, 0.766], [-2.168, 2.168, 0.766], [-6.504, 4.336, 2.3], [2.168, 4.336, 2.3], [-2.168, 4.336, 2.3], [0.0, 4.336, 3.833], [-4.336, 4.336, 3.833], [0.0, 0.0, 3.833], [0.0, 6.504, 5.366], [-4.336, 6.504, 5.366], [0.0, 2.168, 5.366], [2.177, 2.167, 6.937], [-2.082, 2.09, 6.902], [-2.261, 6.587, 6.896], [-2.24, 4.335, 8.448], [-6.465, 4.428, 8.55], [2.197, 4.245, 8.616], [-0.021, 6.456, 8.83], [2.287, 2.186, 10.657], [-0.368, 3.588, 10.776], [-8.501, 4.272, 10.898], [-4.044, 4.727, 11.084], [1.836, 5.764, 11.262], [-1.774, 6.826, 11.71], [-2.553, 3.414, 13.493], [0.528, 2.214, 13.386], [2.695, 4.462, 13.436], [-0.135, 5.337, 13.823], [-4.942, 6.068, 13.626], [-7.319, 3.958, 14.691], [-3.345, 4.973, 16.1], [-1.479, 1.883, 15.996], [2.267, 2.861, 16.038], [-0.167, 4.703, 16.774], [0.721, 0.985, 18.668], [-4.513, 6.298, 19.065], [-1.886, 3.697, 19.151], [1.696, 4.543, 19.218], [-5.325, 2.845, 18.525], [3.667, 3.922, 21.962], [-5.97, 4.839, 21.798], [-3.409, 2.197, 21.858], [0.095, 2.982, 21.887], [-2.473, 5.704, 21.854]]}, "structure_relaxed_in_r2scan": {"lattice_angstrom": [[4.336, 4.336, 0.0], [-8.672, 4.336, 0.0], [2.721, -4.089, 40.992]], "species": ["Ho", "Ho", "Ho", "Ho", "Ho", "Sb", "Sb", "Sb", "Ho", "Ho", "Ho", "Ga", "Ga", "Ga", "Ho", "Sb", "Sb", "Sb", "Ga", "Ga", "Ga", "Sb", "Sb", "Sb", "Ga", "Ga", "Ga", "Sb", "Sb", "Sb", "Ga", "Ga", "Ga", "Sb", "Sb", "Sb", "Ga", "Ga", "Ga", "Sb", "Sb", "Sb", "Ga", "Ga", "Ga", "Sb", "Sb", "Sb", "Ga", "Ga", "Ga", "Sb", "Sb", "Sb", "Ho", "Ga", "Ho", "Ho", "Ho", "Ga", "Sb", "Sb", "Sb", "Ga", "Ho", "Sb", "Ho", "Ho", "Ho", "Ho", "Sb", "Ho", "Ho", "Ho", "Ho", "Ho", "Ho", "Ho", "Ho", "Ho", "Ho"], "cartesian_positions_angstrom": [[1.213, 3.101, -16.644], [-4.858, 4.699, -16.531], [-4.12, 8.375, -16.442], [-1.539, 5.74, -16.397], [-2.286, 2.194, -16.416], [-0.097, 1.968, -14.162], [-4.211, 6.406, -14.116], [-4.318, 2.252, -13.822], [-2.048, 4.264, -13.136], [2.063, 4.205, -13.299], [-6.516, 4.381, -13.105], [0.273, 3.066, -11.163], [-3.318, 6.603, -11.345], [-5.79, 6.732, -11.146], [-0.091, 6.32, -10.597], [-2.46, 4.376, -10.098], [2.814, 5.351, -10.49], [-6.399, 4.435, -9.886], [0.141, 4.1, -8.685], [-4.346, 4.287, -8.214], [-0.005, 0.022, -8.494], [-4.349, 6.543, -6.894], [0.011, 2.146, -6.882], [0.001, 6.324, -6.932], [-2.168, 2.168, -5.366], [-2.168, 6.504, -5.366], [2.168, 2.168, -5.366], [-2.168, 4.336, -3.833], [-6.504, 4.336, -3.833], [2.168, 4.336, -3.833], [4.336, 4.336, -2.3], [0.0, 4.336, -2.3], [-4.336, 4.336, -2.3], [0.0, 2.168, -0.766], [0.0, 6.504, -0.766], [-4.336, 6.504, -0.766], [-2.168, 6.504, 0.766], [2.168, 2.168, 0.766], [-2.168, 2.168, 0.766], [-6.504, 4.336, 2.3], [2.168, 4.336, 2.3], [-2.168, 4.336, 2.3], [0.0, 4.336, 3.833], [-4.336, 4.336, 3.833], [0.0, 0.0, 3.833], [0.0, 6.504, 5.366], [-4.336, 6.504, 5.366], [0.0, 2.168, 5.366], [2.153, 2.188, 6.914], [-2.118, 2.133, 6.935], [-2.205, 6.429, 6.868], [-2.164, 4.316, 8.608], [-6.77, 4.314, 8.354], [2.164, 4.35, 8.58], [-0.196, 6.69, 9.275], [2.67, 1.468, 10.598], [0.158, 3.309, 10.66], [-8.582, 4.034, 10.866], [-3.184, 5.004, 11.374], [2.139, 5.892, 11.121], [-1.397, 7.656, 11.96], [-1.935, 3.686, 13.613], [1.22, 2.742, 13.478], [3.389, 5.065, 13.599], [0.41, 5.683, 13.517], [-4.34, 6.583, 13.713], [-6.761, 4.501, 14.872], [-2.814, 5.414, 16.076], [-0.771, 2.49, 16.081], [2.819, 3.462, 16.119], [0.342, 5.555, 16.543], [1.276, 1.446, 18.708], [-3.968, 6.816, 18.993], [-1.279, 4.236, 19.016], [2.201, 5.098, 19.064], [-4.734, 3.429, 18.594], [4.237, 4.476, 21.754], [-5.385, 5.387, 21.673], [-2.777, 2.748, 21.686], [0.68, 3.56, 21.727], [-1.872, 6.264, 21.65]]}}], "notes_on_the_results": {"notes": ["in cell 1 the two interfaces together are rich in the semiconductor's anions, as the search could choose among a face's endings and add atoms; a real contact with fewer to draw on could have another barrier", "at electron barriers under 0.20 eV the Fermi level is inside r²SCAN's own conduction band, whose electrons may hold the barrier up", "in its cell the two crystals have mixed, so the interface isn't abrupt: the barrier there is that of the mixed layer found, and not of the contact's own crystal and face, and the interface energy includes the heat of that reaction, as far as this thin cell and short search let it go", "the search could add or remove atoms at the chemical potentials given, as if from a reservoir, and the interface energy includes what that gained; had the two crystals been their only source, with pure elements left over, the same cells would give −2.22 J/m², or less if those elements reacted in turn", "the calculated gap is 0.2 to 0.4 eV narrower than the measured one"]}, "run_times": ["structure search with the learned potential PET-MAD (81 atoms): 388 s on 16 vCPUs (AMD EPYC).", "r²SCAN relaxation in our DFT code (81 atoms): 306 s on 16 vCPUs (AMD EPYC).", "r²SCAN single point in our DFT code (81 atoms): 823 s on 16 vCPUs (AMD EPYC)."]}